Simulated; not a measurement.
{"formula": "Cu2(AsO4)Cl", "space_group": "P2_1/m", "property": "magnetic ground state among collinear orders", "method": {"name": "r²SCAN", "program": "dft", "known_error": "On insulators without a U in our tests, it told rightly whether a magnet has a net moment or is an antiferromagnet in 124 of 135, missed measured ordered moments by 0.4 μB on average, and gave an order to 9 of 22 that really have none. Its competing phases and elements may have used one too. Put on one zero, their energies agreed within 0.13 meV per atom in nine of ten, but about one magnetic run in fifty ended in another state."}, "notes": ["The moments are spins alone, and a site's is that within a sphere whose radius is about 0.4 of its atom's shortest bond.", "A label such as Cu1 counts that element's sites, in the structure's order."], "caution": "Some of these results are doubtful; see the notes after them.", "values": {"magnetic_order": "antiferromagnetic", "kind_of_order_is_decided_in_this_method": true, "net_moment_μB_per_formula_unit": 0.0, "site_moments_μB": {"Cu1": [0.65, -0.65], "Cu2": [0.67, -0.67], "O1": [0.05, -0.05], "O2": [0.07, -0.07], "Cl": [0.1, -0.1]}, "list_of_orders": [{"order": "the ground state's order (spins opposed in all of the Cu1–Cu2 pairs at 2.98 Å, all at 4.03 Å, all of the Cu2–Cu2 pairs at 4.81 Å and none at 5.26 Å)", "energy_meV_per_magnetic_atom": -12.3}, {"order": "spins opposed in all of the Cu1–Cu2 pairs at 2.98 Å, none at 4.03 Å, none of the Cu2–Cu2 pairs at 4.81 Å and all at 5.26 Å", "energy_meV_per_magnetic_atom": -10.8}, {"order": "spins opposed in none of the Cu1–Cu2 pairs at 2.98 Å, all at 4.03 Å, none of the Cu2–Cu2 pairs at 4.81 Å and all at 5.26 Å", "energy_meV_per_magnetic_atom": -8.0}, {"order": "parallel spins", "energy_meV_per_magnetic_atom": 0}]}, "structure": {"cell": {"a": 5.259, "b": 6.696, "c": 6.388, "beta": 93.31}, "sites": [["Cu", "2a", 0, 0, 0], ["Cu", "2e", 0.3846, 0.25, 0.2427], ["As", "2e", 0.5369, 0.25, 0.7577], ["O", "2e", 0.3125, 0.25, 0.941], ["O", "2e", 0.3637, 0.25, 0.5335], ["O", "4f", 0.2695, 0.5453, 0.2139], ["Cl", "2e", 0.8484, 0.25, 0.2263]], "relaxed_in": "r²SCAN", "starting_structure": "a calculated one from the Materials Project"}, "ground_state": {"method": "r²SCAN", "program": "dft", "energy_above_hull_meV_per_atom": 34}, "notes_on_the_results": {"notes": ["By their coarse meshes of k-points, the list's energies can be several meV off.", "Spins are opposed in all of the Cu1–Cu2 pairs at 2.99 Å and in none of the Cu1–Cu1 pairs at 3.35 Å. The spins form alternating (001) layers, 1.6 to 3.3 Å apart. The pairs that Cl bridges at over 140° are Cu–Cl–Cu at 5.26 Å (175°), all parallel.", "This is the lowest state found from 20 collinear starts. The list's distances and energies, per Cu, are from rougher runs with fewer k-points, on the structure relaxed from parallel spins. With the two compared states relaxed and with the full k-points, this state lies 12.7 meV per Cu below parallel spins. The list leaves out further states, from −7.9 up.", "Without a U, the gap in r²SCAN of a compound with moments on an open d shell can be several times too narrow."]}}